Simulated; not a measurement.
{"formula": "Cs3KI4", "space_group": "Cmmm", "property": "Bader charges", "method": {"name": "r²SCAN+rVV10, with Bader's analysis of the density", "program": "our DFT code", "known_error": "In our tests on over 100 crystals, our DFT code's and VASP's mean charges of an element differed by 0.01 e in the median, and by about 0.3 e at most, in perchlorates, where our DFT code's match a calculation with all the electrons."}, "notes": ["A Bader charge is not an oxidation state: in a salt it's usually smaller, and in an alloy it also counts how the atoms share the space.", "Our own script averages the atoms' charges, and gives any maximum of the density on a bond between two like atoms of a non-metal or metalloid to those atoms.", "The values leave out spin–orbit coupling.", "The remaining notes are on the crystal's structure and ground state.", "The gap of a halide in r²SCAN+rVV10 is typically 25 to 35% too narrow, by our tests.", "With spin–orbit coupling a gap in r²SCAN+rVV10 is usually too narrow, so it needn't be nearer the real one than the gap without."], "values": {"mean_charges_e": {"Cs": 0.81, "K": 0.85, "I": -0.82}, "mean_basin_volumes_Å3": {"Cs": 41.8, "K": 24.9, "I": 64.4}}, "structure": {"cell": {"a": 10.665, "b": 15.038, "c": 5.305}, "sites": [["Cs", "2a", 0, 0, 0], ["Cs", "4f", 0.25, 0.25, 0.5], ["K", "2b", 0.5, 0, 0], ["I", "4h", 0.2672, 0, 0.5], ["I", "4i", 0, 0.2596, 0]], "relaxed_in": "r²SCAN+rVV10", "starting_structure": "a calculated one from the Alexandria database"}, "ground_state": {"method": "r²SCAN+rVV10", "program": "our DFT code", "energy_above_hull_meV_per_atom": 43, "magnetic_order": "none"}, "notes_on_the_results": {"notes": ["The basins leave out 4% of the cell, where the density is under 0.001 electrons per bohr³."]}, "run_times": {"this_property": ["Our DFT code, r²SCAN+rVV10 single point with Bader charges (8 atoms, 96 k-points): 36 s on 4 vCPUs (Intel Xeon)."]}}